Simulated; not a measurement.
{"formula": "Hf6RhAl2", "space_group": "P-62m", "property": "optical response and colour of a metal", "method": {"name": "r²SCAN", "program": "dft", "known_error": "In our tests on 21 metals, its reflectance near 633 nm missed the measured one by 4 percentage points in the median, but by 19 to 28 in copper, TiN and AuAl₂, and in an earlier test by 38 in VN."}, "notes": ["The spectrum is that of independent particles, without local fields or spin–orbit coupling. The free electrons' damping isn't calculated, but taken as 0.1 eV. The transitions between bands are smeared by 0.1 eV, and their lifetimes, which would smooth peaks and dips, are left out.", "A reflectance is a flat surface's at normal incidence, and the colour is that of its mirror reflection in daylight. They and ε are means over polarisations. The film is free-standing and has that mean ε, and the sunlight is AM1.5G. The sphere is far smaller than the wavelength, and a value for a range is a mean over photon energy. The dip is the lowest clear local minimum from 390 to 750 nm, and its place is only rough.", "The lowest plasmon is taken as the first energy at which ε₁ rises through zero with an ε₂ under 2, or under 5 if that zero is sharp. The strongest peak of energy loss can lie far higher. Over 8 eV ε₁ often grazes zero, so the plasmon can be many eV wide, and another zero could have counted. Its energy hasn't been tested against measurement."], "structure": {"cell": {"a": 7.921, "c": 3.3}, "sites": [["Hf", "3f", 0.3991, 0, 0], ["Hf", "3g", 0.7379, 0, 0.5], ["Rh", "1a", 0, 0, 0], ["Al", "2d", "1/3", "2/3", 0.5]], "relaxed_in": "r²SCAN", "starting_structure": "a calculated one from the Alexandria database"}, "values": {"unscreened_plasma_energy_of_free_electrons_eV": 3.7, "least_unscreened_plasma_energy_over_polarisations_eV": 2.17, "polarisation_of_plasmon_and_onset": "along c", "lowest_plasmon_eV": 16.14, "interband_onset_eV": null, "reflectance_percent": {"450 nm": 50, "550 nm": 51, "633 nm": 50, "650 nm": 50}, "permittivity_at_633_nm": {"ε1": 5.3, "ε2": 19}, "dip_in_reflectance": {"wavelength_nm": 460, "reflectance_percent": 49}, "interband_ε2": {"0.5 eV": 53, "0.75 eV": 33, "1 eV": 23, "1.25 eV": 22, "1.5 eV": 20, "2 eV": 19, "3 eV": 17, "5 eV": 10}, "colour_CIELAB": {"L*": 76, "a*": -1, "b*": 0, "C*": 1}, "sunlight_absorbed_by_an_opaque_piece_percent": 44, "daylight_through_a_10_nm_film_percent": 23, "width_of_hyperbolic_range_eV": 0.0, "absorption_of_a_small_sphere_in_water_um2_per_um3": {"400 to 700 nm": 13, "700 to 1350 nm": 5.5}, "mean_interband_ε2_from_800_to_2500_nm": 28}, "ground_state": {"method": "r²SCAN", "program": "dft", "energy_above_hull_meV_per_atom": 0, "magnetic_order": "none"}, "notes_on_the_results": {"notes": ["The free electrons' plasma energy is 3.70 eV (2.2 across c and 5.6 along c). The plasmon is given for light polarised along c, where the crystal conducts best. That polarisation's ε₁ first rises through zero at 2.00 eV, but with an ε₂ of 14 that is too damped to count as a plasmon. The lowest zero that is sharp, or has little loss, is the plasmon at 16.14 eV.", "For light polarised along c, the ε₂ of the transitions between bands is already over 1 at 0.3 eV, the lowest energy that is looked at, so no onset is given. A clear window, in which it stays under 1 just above the plasmon, is looked for only where the plasmon lies under 5 eV.", "At 633 nm, by axis, ε is 8.2 + 21i across c and −0.66 + 14i along c.", "The absorption of a small sphere of it in water has no strong, clear peak between 0.5 and 5 eV, but rises to 49 μm² per μm³ by 5 eV. The sphere's plasmon needs ε₁ near −3.5 and a small ε₂.", "From 0.43 eV to 2.00 eV, ε₁ is negative for one polarisation and positive for another, and that is the widest of several such stretches. But to count as hyperbolic it has to be larger in size than ε₂ in both, and no such range is 0.05 eV wide. Within that stretch it comes nearest at 1.49 eV, where ε is 9.0 + 23i across c and −6.3 + 16i along c."]}, "run_times": {"this_property": ["r²SCAN single point with independent-particle optics (9 atoms, 468 k-points, 180 bands, k·p interpolation between the k-points): 2.5 min on 4 vCPUs (AMD EPYC)."]}}